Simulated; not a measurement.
{"formula": "BaMnO(BO3)", "space_group": "Pnma", "property": "electronic permittivity and Born charges", "method": {"name": "HSE06 perturbation theory, with the ions held, on the structure from r²SCAN+U (U = 1.7 eV on Mn), in its magnetic order", "program": "dft", "known_error": "In our tests of HSE06 on 15 magnetic insulators, beside four in which it gave no value or didn't finish, the electronic permittivity was typically 6% from the measured one, and no crystal's mean error was much over 10%, except in two compounds of Eu, whose values were 20 and 51% too high."}, "notes": ["The indices and the reflectance, at normal incidence, hold well below the gap and above the vibrations, and the polarisability is by Clausius and Mossotti's relation. A single permittivity is a mean over directions, and the single index and the reflectance follow from the mean electronic permittivity. The principal indices are listed lowest first, and the birefringence is their spread.", "Tensors have x along a and y in the plane of a and b, and a Born tensor is that of the atom at its site's listed position, with a row for each direction of the field. An element's sites are numbered in the structure's order.", "The structure's stability wasn't tested in HSE06.", "The remaining notes are on the crystal's structure and ground state.", "In our tests on oxides, the gap in r²SCAN with a U missed measured ones by 0.5 eV on average, and was about as often too wide as too narrow.", "r²SCAN+U can choose the wrong magnetic order, or give one to a crystal that really has none."], "caution": "The crystal's structure or ground state is in some doubt; see the notes after the results.", "values": {"electronic_permittivity": 3.7, "refractive_index": 1.92, "principal_refractive_indices": [1.828, 1.941, 2.0], "birefringence": 0.171, "reflectance_below_the_gap": 0.1, "electronic_polarisability_Å3_per_formula_unit": 10.1, "electronic_permittivity_tensor": [[3.34, 0, 0], [0, 4.0, 0], [0, 0, 3.77]], "born_charges_e": [{"site": "Ba", "mean": 2.78, "tensor": [[3.13, 0, 0.04], [0, 2.27, 0], [-0.02, 0, 2.93]]}, {"site": "Mn", "mean": 3.31, "tensor": [[2.67, -0.25, 0.22], [-0.82, 4.25, 0.59], [0.2, 0, 3.01]]}, {"site": "B", "mean": 2.27, "tensor": [[0.67, 0, -0.81], [0, 3.01, 0], [-0.44, 0, 3.12]]}, {"site": "O1", "mean": -2.11, "tensor": [[-1.67, 0, 0.59], [0, -1.72, 0], [0.35, 0, -2.93]]}, {"site": "O2", "mean": -2.34, "tensor": [[-1.77, 0, -0.38], [0, -3.29, 0], [-0.4, 0, -1.97]]}, {"site": "O3", "mean": -1.95, "tensor": [[-1.52, -0.11, -0.48], [-0.14, -2.26, -0.58], [-0.43, -0.63, -2.09]]}]}, "structure": {"cell": {"a": 6.45, "b": 6.137, "c": 9.028}, "sites": [["Ba", "4c", 0.0111, 0.25, 0.3693], ["Mn", "4a", 0, 0, 0], ["B", "4c", 0.2876, 0.25, 0.7414], ["O", "4c", 0.2477, 0.25, 0.8909], ["O", "4c", 0.406, 0.25, 0.4035], ["O", "8d", 0.1924, 0.5532, 0.1666]], "relaxed_in": "r²SCAN+U (U = 1.7 eV on Mn)", "starting_structure": "a guess, made by putting other elements into another crystal's structure, and relaxing or resizing it with learned potentials"}, "ground_state": {"method": "r²SCAN+U", "program": "dft", "energy_above_hull_meV_per_atom": 0, "magnetic_order": "ferromagnetic", "kind_of_order_is_decided_in_this_method": false}, "notes_on_the_results": {"notes": ["The remaining notes are on the crystal's structure and ground state.", "The magnetic order is undecided, since the lowest states are too close to rank with confidence.", "The gap depends on the order: in r²SCAN+U and on the same k-points, another state, with opposed spins and no net moment, has a gap that is 0.19 eV wider."]}, "run_times": {"this_property": ["HSE06 single point (28 atoms, 18 k-points, spin-polarised): 4.4 min on 16 vCPUs (AMD EPYC).", "HSE06 DFPT permittivity and Born charges with their ground state (28 atoms, 18 k-points, further k-points of its own for the field's response, spin-polarised): 4.9 min on 32 vCPUs (AMD EPYC).", "Together these used 3.8 vCPU-hours."]}}